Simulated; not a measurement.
{"formula": "Ba2SrTeO6", "space_group": "C2/m", "property": "phonon spectrum", "method": {"name": "harmonic phonons by finite displacements in r²SCAN", "program": "Our DFT code for the forces and phonopy 4.13 for the interpolation, with our own scripts for the force constants and sums", "known_error": "In our tests of r²SCAN on insulators without moments, the highest optical frequency at Γ, without any longitudinal shift, was typically 1.3% from the measured one (91 crystals) and the entropy at 298 K 1.2% (62), with nine in ten within about 6 and 4%, but one soft polar mode was 30% too low."}, "notes": ["The force constants are from frozen waves at 6 distinct wavevectors, on a superlattice that is at least 12 Å across.", "The LO–TO splitting is from Born charges and ε∞ found by perturbation theory in our DFT code with r²SCAN.", "The sums over the modes are given whether or not the crystal survives to each temperature, and leave out anharmonicity and thermal expansion.", "An instability between the calculated wavevectors could be missed, as could a weak one to a uniform strain.", "The Debye temperature is that of a Debye spectrum with the same mean frequency, and can lie far from the usual one, which rests on the sound waves.", "A negative frequency is an imaginary one.", "Wavevectors q are in the reciprocal axes of the conventional cell.", "The values leave out spin–orbit coupling.", "The remaining notes are on the crystal's structure and ground state.", "The gap in r²SCAN is typically 20 to 30% too narrow, by our tests."], "caution": "Some of these results are doubtful; see the notes after them.", "values": {"has_imaginary_modes": false, "highest_frequency_cm-1": 727, "optical_frequencies_at_gamma_cm-1": [45, 53, 98, 98, 102, 102, 107, 118, 146, 188, 188, 196, 244, 258, 282, 365, 369, 374, 386, 391, 399, 594, 596, 631, 632, 638, 727], "frequencies_at_zone_boundary_cm-1": {"q = (1, 0, 0)": [28, 65, 74, 81, 89, 101, 103, 107, 112, 127, 135, 178, 186, 186, 201, 260, 281, 281, 370, 381, 385, 392, 430, 451, 595, 632, 633, 642, 676, 722], "q = (0, 0, 1/2)": [48, 64, 72, 75, 79, 81, 91, 123, 125, 134, 154, 172, 181, 183, 193, 240, 275, 290, 370, 376, 376, 385, 430, 448, 591, 592, 635, 637, 718, 722], "q = (1/2, 1/2, 0)": [58, 77, 77, 81, 84, 92, 102, 118, 129, 140, 150, 168, 180, 185, 192, 268, 269, 281, 373, 380, 380, 390, 421, 437, 588, 596, 634, 638, 719, 720], "q = (1, 0, 1/2)": [62, 66, 72, 77, 83, 83, 88, 114, 124, 138, 160, 170, 181, 182, 192, 240, 274, 288, 370, 376, 380, 387, 427, 449, 590, 592, 635, 635, 719, 721], "q = (1/2, 1/2, 1/2)": [67, 71, 73, 75, 77, 87, 103, 105, 121, 137, 152, 170, 188, 190, 194, 261, 271, 284, 374, 378, 385, 386, 426, 456, 596, 631, 634, 640, 681, 720]}, "dispersion_cm-1": {"(ζ, 0, 0)": {"ζ = 0": [0, 0, 0, 45, 53, 97, 98, 102, 103, 118, 135, 146, 188, 196, 232, 244, 258, 282, 365, 374, 386, 391, 399, 443, 594, 596, 632, 638, 708, 727], "ζ = 1/2*": [-17, 48, 71, 84, 85, 86, 91, 103, 111, 115, 139, 175, 190, 194, 200, 252, 269, 281, 364, 376, 386, 396, 411, 446, 595, 604, 631, 639, 700, 725], "ζ = 1": [28, 65, 74, 81, 89, 101, 103, 107, 112, 127, 135, 178, 186, 186, 201, 260, 281, 281, 370, 381, 385, 392, 430, 451, 595, 632, 633, 642, 676, 722]}, "(0, ζ, 0)": {"ζ = 0": [0, 0, 0, 45, 53, 97, 98, 103, 107, 118, 135, 146, 187, 196, 230, 245, 258, 282, 369, 374, 386, 391, 399, 438, 594, 596, 631, 638, 710, 727], "ζ = 1/2*": [58, 65, 78, 82, 92, 100, 101, 113, 127, 139, 146, 160, 183, 190, 191, 270, 274, 275, 367, 378, 383, 395, 420, 440, 596, 601, 629, 641, 711, 721], "ζ = 1": [28, 65, 74, 81, 89, 101, 103, 107, 112, 127, 135, 178, 186, 186, 201, 260, 281, 281, 370, 381, 385, 392, 430, 451, 595, 632, 633, 642, 676, 722]}, "(0, 0, ζ)": {"ζ = 0": [0, 0, 0, 45, 53, 97, 98, 102, 103, 109, 140, 146, 188, 189, 238, 244, 258, 282, 365, 371, 386, 391, 399, 450, 594, 596, 632, 634, 711, 727], "ζ = 1/4*": [36, 47, 63, 68, 81, 89, 96, 102, 113, 119, 123, 161, 186, 187, 225, 243, 266, 285, 365, 371, 383, 390, 413, 451, 593, 593, 634, 636, 713, 726], "ζ = 1/2": [48, 64, 72, 75, 79, 81, 91, 123, 125, 134, 154, 172, 181, 183, 193, 240, 275, 290, 370, 376, 376, 385, 430, 448, 591, 592, 635, 637, 718, 722]}}, "density_of_states": {"bin_width_cm-1": 40, "percent_of_modes": [1, 12, 15, 9, 12, 1, 7, 3, 0, 13, 4, 3, 0, 0, 4, 9, 0, 4, 3]}, "mean_frequency_cm-1": 296, "mean_frequency_by_element_cm-1": {"Ba": 92, "Sr": 173, "Te": 260, "O": 391}, "debye_temperature_of_the_mean_frequency_K": 568, "widest_gap_cm-1": 132, "branch_groups": [{"branches": 18, "range_cm-1": [0, 291], "kinetic_energy_percent": {"O": 40, "Ba": 33, "Sr": 16, "Te": 10}}, {"branches": 6, "range_cm-1": [364, 456], "kinetic_energy_percent": {"O": 84, "Te": 15}}, {"branches": 4, "range_cm-1": [588, 642], "kinetic_energy_percent": {"O": 95}}, {"branches": 2, "range_cm-1": [676, 727], "kinetic_energy_percent": {"O": 95}}], "zero_point_energy_meV_per_atom": 55.1, "vibrational_free_energy_meV_per_atom": {"50 K": 55, "100 K": 51, "200 K": 37, "298 K": 14, "600 K": -94, "1000 K": -293}, "vibrational_entropy_J_per_K_mol_atoms": {"50 K": 3.0, "100 K": 8.8, "200 K": 18.6, "298 K": 26.1, "600 K": 41.6, "1000 K": 53.8}, "isochoric_heat_capacity_J_per_K_mol_atoms": {"50 K": 5.7, "100 K": 11.1, "200 K": 17.2, "298 K": 20.3, "600 K": 23.5, "1000 K": 24.4}, "isochoric_specific_heat_at_298_K_J_per_g_K": 0.346, "mean_on_site_force_constant_N_per_m": {"Ba": 84, "Sr": 174, "Te": 737, "O": 184}, "rms_displacement_along_one_axis_at_298_K_Å": null, "rms_displacement_along_one_axis_at_0_K_Å": null, "rms_displacement_by_axis_at_298_K_Å": null}, "structure": {"cell": {"a": 10.499, "b": 6.054, "c": 6.127, "beta": 125.22}, "sites": [["Ba", "4i", 0.2482, 0, 0.7448], ["Sr", "2a", 0, 0, 0], ["Te", "2d", 0, 0.5, 0.5], ["O", "4i", 0.2786, 0, 0.2214], ["O", "8j", 0.0307, 0.2746, 0.3108]], "relaxed_in": "r²SCAN", "starting_structure": "a calculated one from the Open Quantum Materials Database"}, "ground_state": {"method": "r²SCAN", "program": "our DFT code", "energy_above_hull_meV_per_atom": 0, "magnetic_order": "none"}, "repeats": [{"of": "harmonic phonons", "report": ["Where the record gives no value, any figure that this repeat has for it isn't a value either.", "VASP repeated the harmonic phonons with r²SCAN, on our DFT code's structure, at all its wavevectors. The Born charges and ε∞ are our DFT code's. VASP also repeated what was calculated apart, at q = (2/5, 0, 0). Here q is in the reciprocal axes of the conventional cell.", "Stability of the harmonic phonons in r²SCAN: no mode is imaginary at the wavevectors that were calculated, and the interpolation finds none between them, though it can miss a weak instability to a uniform strain.", "At Γ the optical modes are at 55, 59, 98, 99, 102, 103, 107, 118, 149, 188, 188, 196, 246, 260, 284, 369, 372, 378, 387, 393, 400, 592, 594, 628, 630, 636 and 726 cm⁻¹. That is without the field of a longitudinal wave, which raises no mode above the highest. No mode elsewhere is higher.", "On the zone's boundary, where a wave doubles the cell, the lowest mode at each point is 34 cm⁻¹ at q = (1, 0, 0), 51 cm⁻¹ at q = (0, 0, 1/2), 60 cm⁻¹ at q = (1/2, 1/2, 0), 63 cm⁻¹ at q = (1, 0, 1/2) and 69 cm⁻¹ at q = (1/2, 1/2, 1/2). The softest has 59% of its kinetic energy on Ba and 41% on O. O moves furthest.", "Branches, with each element's share of their kinetic energy: 18 from 0 to 293 cm⁻¹ (40% O, 33% Ba, 16% Sr, 10% Te); 6 from 367 to 460 cm⁻¹ (84% O, 15% Te); 4 from 586 to 640 cm⁻¹ (95% O); 2 from 674 to 726 cm⁻¹ (95% O). The widest gap between them spans 126 cm⁻¹. The lowest gap runs from 293 to 367 cm⁻¹, and the frequency of its upper edge is 1.25 times that of its lower edge.", "The mean frequency is 297 cm⁻¹. By element it is 92 for Ba, 173 for Sr, 261 for Te and 392 for O. At 298 K the root-mean-square displacement along one axis, averaged over all directions, is 0.098 Å for Ba, 0.074 Å for Sr, 0.061 Å for Te and 0.120 Å for O.", "The zero-point energy is 55.2 meV per atom, and the vibrational free energy, with it, is 15 meV per atom at 298 K, −93 at 600 K and −292 at 1000 K. At 298 K the entropy is 25.9 and the heat capacity at constant volume 20.3 J/(K·mol of atoms), which is 81% of 3R. These leave out anharmonicity and thermal expansion.", "For this check both codes moved the atoms by about 0.025 Å, and not the first run's 0.003, so our test by energy that the electrons kept their state is looser. VASP's energy at rest isn't tested, since the codes' energies can't be compared.", "VASP repeated the forces on our DFT code's structure."], "run_times": {"this_calculation": ["Our DFT code, r²SCAN single point, 84 runs: from 12 s (10 atoms, 4×4×4 k-mesh) to 27 s (20 atoms, 32 k-points) on 4 vCPUs (AMD EPYC), summing to 29 min.", "Our DFT code, r²SCAN single point, 9 runs (50 atoms, 20 k-points): 19 to 40 s each on 16 vCPUs (AMD EPYC), summing to 3.8 min.", "phonopy, phonon spectrum and thermal properties from given force constants (10 atoms): 4 s on 4 vCPUs (AMD EPYC)."]}}], "notes_on_the_results": {"notes": ["No mode is imaginary at the wavevectors that were calculated. Between them the interpolation dips to 19i cm⁻¹ in a few modes, which is probably its own error. Calculated directly at q = (2/5, 0, 0), where it gave 19i, the lowest mode is 16 cm⁻¹.", "The optical frequencies at Γ are without the shift of the longitudinal modes, which takes none above the highest.", "The zone's boundary is listed only where a wave doubles the cell. The softest mode there has 55% of its kinetic energy on Ba and 45% on O. O moves furthest.", "The displacements are unsettled and may be far off, and the sums at 50 to 200 K are less sure than the rest, since they rest on the longest waves, which the interpolation makes too soft.", "The dispersion's lines are in the reciprocal axes of the conventional cell, and run from Γ up to the wave that doubles the primitive cell. A point with * is interpolated, which is least sure for the lowest branches, and can make a real mode imaginary. At ζ = 0 the longitudinal modes have their shift for that direction. Here the interpolation may well make the lowest modes too soft."]}, "run_times": {"this_property": ["Our DFT code, r²SCAN single point, 86 runs: from 10 s (10 atoms, 4×4×4 k-mesh) to 40 s (20 atoms, 32 k-points) on 4 vCPUs (AMD EPYC), summing to 33 min.", "Our DFT code, r²SCAN single point, 9 runs (50 atoms, 20 k-points): 22 to 28 s each on 16 vCPUs (AMD EPYC), summing to 3.6 min.", "Our DFT code, r²SCAN DFPT permittivity and Born charges with their ground state (10 atoms, 4×4×4 k-mesh, further k-points of its own for the field's response): 14 s on 16 vCPUs (AMD EPYC).", "phonopy, phonon spectrum and thermal properties from given force constants (10 atoms): 5 s on 4 vCPUs (AMD EPYC).", "phonopy, phonon density of states from given force constants (10 atoms): 4 s on 4 vCPUs (AMD EPYC).", "phonopy, phonon dispersion from given force constants (10 atoms): 2 s on 4 vCPUs (AMD EPYC).", "Together these used 3.3 vCPU-hours."]}}